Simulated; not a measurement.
{"series": "The resistance of grain boundaries in MoSi2 (C11b): symmetric tilt about [1-10]", "what_changes": "the tilt angle, which is 0° on (001). A member keeps its usual name, which may be another description of the same boundary.", "about": "These values are gathered from the members' own records, and the series may have further members that aren't given here. A pair of members is compared in the methods that have both. The methods disagree on it if two put it in opposite orders, each by more than any stated margin, and it's otherwise too close to tell if one is within that margin. Signs are counted likewise. A percentage is null where the mean size is within the margin. Agreement between methods doesn't show that they're right.", "quantities": [{"quantity": "the specific resistance at 300 K, in fΩ m²", "methods_and_checks": ["Landauer transmission from plane-wave DFT, in r²SCAN, PBEsol and LAK (the meta-GGA of Lebeda, Aschebrock and Kümmel), across one flat, ordered boundary that r²SCAN relaxed from potentials' proposals. The resistance leaves out the perfect crystals' ballistic one. We found no usable measurement of the resistance of a boundary or fault in such a compound. On elemental metals' clean boundaries this method missed its lab check, as in earlier studies, since real polycrystals resisted up to several times as much."], "members": [{"member": "(1 1 10)[1-10] symmetric tilt boundary, at 38°", "note": "In r²SCAN, PBEsol and LAK: a crystal has few channels. In the transmission's longer slab r²SCAN leaves a force of 0.15 eV/Å on a relaxed atom.", "r²SCAN": 12.2, "PBEsol": 9.94, "LAK": 14.9}, {"member": "(118)[1-10] symmetric tilt boundary, at 47°", "note": "In r²SCAN, PBEsol and LAK: a crystal has few channels. In the transmission's longer slab r²SCAN leaves a force of 0.17 eV/Å on a relaxed atom.", "r²SCAN": 10.2, "PBEsol": 9.81, "LAK": 10.9}, {"member": "(116)[1-10] symmetric tilt boundary, at 60°", "note": "In r²SCAN, PBEsol and LAK: a crystal has few channels. In the transmission's longer slab r²SCAN leaves a force of 0.18 eV/Å on a relaxed atom.", "r²SCAN": 3.96, "PBEsol": 4.14, "LAK": 3.93}, {"member": "(115)[1-10] symmetric tilt boundary, at 69°", "note": "In r²SCAN, PBEsol and LAK: a crystal has few channels. In the transmission's longer slab r²SCAN leaves a force of 0.21 eV/Å on a relaxed atom.", "r²SCAN": 9.37, "PBEsol": 8.61, "LAK": 10.5}, {"member": "(114)[1-10] symmetric tilt boundary, at 82°", "note": "In r²SCAN: the program didn't reach its target for the k-points. In r²SCAN, PBEsol and LAK: a crystal has few channels. In the transmission's longer slab r²SCAN leaves a force of 0.18 eV/Å on a relaxed atom.", "r²SCAN": 6.87, "PBEsol": 6.14, "LAK": 7.93}, {"member": "(3 3 10)[1-10] symmetric tilt boundary, at 92°", "note": "In r²SCAN, PBEsol and LAK: a crystal has few channels. In the transmission's longer slab r²SCAN leaves a force of 0.19 eV/Å on a relaxed atom.", "r²SCAN": 15.9, "PBEsol": 14.2, "LAK": 18.2}, {"member": "(113)[1-10] symmetric tilt boundary, at 98°", "note": "In r²SCAN, PBEsol and LAK: a crystal has few channels. In r²SCAN, PBEsol and LAK: the program warned of short lead. In the transmission's longer slab r²SCAN leaves a force of 0.19 eV/Å on a relaxed atom.", "r²SCAN": 20.4, "PBEsol": 17.8, "LAK": 22.7}, {"member": "(338)[1-10] symmetric tilt boundary, at 105°", "note": "In r²SCAN, PBEsol and LAK: a crystal has few channels. In the transmission's longer slab r²SCAN leaves a force of 0.17 eV/Å on a relaxed atom.", "r²SCAN": 5.05, "PBEsol": 4.91, "LAK": 5.52}, {"member": "(112)[1-10] symmetric tilt boundary, at 120°", "note": "In r²SCAN, PBEsol and LAK: a crystal has few channels. In the transmission's longer slab r²SCAN leaves a force of 0.12 eV/Å on a relaxed atom.", "r²SCAN": 14.8, "PBEsol": 13.6, "LAK": 16.3}, {"member": "(334)[1-10] symmetric tilt boundary, at 138°", "note": "In r²SCAN, PBEsol and LAK: a crystal has few channels. In the transmission's longer slab r²SCAN leaves a force of 0.11 eV/Å on a relaxed atom.", "r²SCAN": 18.4, "PBEsol": 17.5, "LAK": 19.5}, {"member": "(111)[1-10] symmetric tilt boundary, at 148°", "note": "In r²SCAN, PBEsol and LAK: a crystal has few channels. ", "r²SCAN": 14.0, "PBEsol": 13.7, "LAK": 14.9}, {"member": "(332)[1-10] symmetric tilt boundary, at 158°", "note": "In r²SCAN, PBEsol and LAK: a crystal has few channels. ", "r²SCAN": 16.7, "PBEsol": 14.6, "LAK": 19.7}, {"member": "(221)[1-10] symmetric tilt boundary, at 164°", "note": "In r²SCAN, PBEsol and LAK: a crystal has few channels. ", "r²SCAN": 25.5, "PBEsol": 23.9, "LAK": 27.4}], "agreement": {"margin": 0.02, "all methods": {"on_each_member's_sign": {"agree": 13, "disagree": 0}, "on_each_pair's_order": {"agree": 75, "disagree": 2, "too_close_to_tell": 1}}, "PBEsol against r²SCAN": {"on_each_member's_sign": {"agree": 13, "disagree": 0}, "on_each_pair's_order": {"agree": 77, "disagree": 1}, "mean_difference": -1.12, "mean_absolute_difference_as_percent_of_the_mean_size": 8.6, "mean_absolute_difference_in_changes_between_members_as_percent_of_their_mean_size": 14.1}, "LAK against r²SCAN": {"on_each_member's_sign": {"agree": 13, "disagree": 0}, "on_each_pair's_order": {"agree": 76, "disagree": 1, "too_close_to_tell": 1}, "mean_difference": 1.46, "mean_absolute_difference_as_percent_of_the_mean_size": 11.0, "mean_absolute_difference_in_changes_between_members_as_percent_of_their_mean_size": 14.6}}}]}